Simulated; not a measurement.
{"fragment": "SiF2N(CH3)2", "formula": "SiC2H6NF2", "face": "tetragonal MoSi₂(110)", "about": "Part of a network of reactions for the thermal atomic layer deposition of MoSi2 on itself. The slab was cut from the crystal at rev-vdW-DF2's lattice (a = 3.215, c = 7.867 Å), and is 6.8 Å thick, with its lowest 50% of atoms held and Mo and Si outermost. In rev-vdW-DF2 its surface energy is 8% above that of the lowest face that was tried, (112), at chemical potentials midway between those of the film's equilibria with its two neighbouring solids. In rev-vdW-DF2's tests of this slab with Cl, CO and an adatom, a finer k-mesh than the energies' moved an energy of adsorption by up to 0.005 eV (0.2%), a wider cell (where the site was the same) by 0.007 eV (0.3%), and more held layers by 0.04 eV (2.1%), where the percentages are of those energies' mean size. The film is taken to be this form of the crystal, though it may grow in another, or be amorphous.", "method": "Plane-wave PAW DFT. rev-vdW-DF2 made the structures and vibrations, from starts that learned potentials proposed, and r²SCAN+rVV10, optB88-vdW and RPBE are single points on those structures. optB88-vdW is close kin to rev-vdW-DF2, so their agreement shows little, and RPBE has no dispersion, so it binds large fragments too weakly. A star marks what is adsorbed. Each fragment is alone in its cell on a clean face, where a film that grows is crowded and rough. Energies are electronic, with no zero-point energy unless they say so. The slab is Mo28Si56, with its lowest 42 atoms held, in a cell of 1.25 nm² by 25 Å, with a dipole correction. Its k-mesh is 2×2 shifted for structures and 3×3 for energies, which are extrapolated from a Gaussian smearing of 0.2 eV. Each energy had a search for lower electronic states. rev-vdW-DF2's also tested for a magnet, and the other methods have spin only where it found one. Free molecules and solids were relaxed in rev-vdW-DF2 too, in cells and meshes of their own, and each method has one cutoff for them and the slab. Atoms count as bonded within 1.22 times the sum of their covalent radii plus 0.1 Å, and hollows of different stacking aren't told apart. Wavenumbers are with the slab held still, so by the reduced mass the stretch of a bond to one of its atoms is too low, by up to about half where that atom is much the lighter.", "search": "The learned potential PET-MAD relaxed 112 starts, which were made by docking it at random sites. It then tried 96 changes to the lowest. Another learned potential relaxed 144 more starts. DFT relaxed 5 of the proposed structures.", "known_errors": ["Against 9 binding energies of H, O and small molecules on Ru, Rh and Ir, derived from measurements, the mean absolute error was 0.33 eV (29% of the mean size) in rev-vdW-DF2, 0.49 (43%) in r²SCAN+rVV10, 0.33 (29%) in optB88-vdW and 0.29 (25%) in RPBE. In rev-vdW-DF2, all of them were too strong. RPBE's error is mostly that of NH₃ and two alkanes, which it binds too weakly or not at all. In rev-vdW-DF2, 7 differences between them of over 0.2 eV (0.61 on average) were 25% off, and 100% had the right sign. So rev-vdW-DF2 missed our pass mark (0.2 eV and 25%, with differences under 50% off and 85% right in sign). Trends between faces are barely tested. No measured case had a halogen, a precursor or a large ligand, or was on Mo or a compound.", "A random 75 early fragments were searched again, about three times as hard and from another seed. In rev-vdW-DF2 that found a state over 0.1 eV lower (3% of a mean formation energy) in 6 of them, by at most 0.8 eV. The larger ones among them had had about 50 to 65 starts on PET-MAD, where later ones have 112."], "first_starts_that_became_something_else_on_PET-MAD": {"SiFN(CH3)2* + F*": 1}, "formation_energy_eV": {"reaction": "2 CH4(g) + NH3(g) + SiH4(g) + 2 HF(g) → SiF2N(CH3)2* + 5.5 H2(g)", "rev-vdW-DF2": -2.78, "r²SCAN+rVV10": -2.75, "optB88-vdW": -2.93, "RPBE": -0.84, "range": "2.09 eV, 90% of their mean size (0.18 eV without RPBE)", "signs": "agree"}, "in_rev-vdW-DF2": {"bonded": "N to 1 Si; Si to 1 Mo and 1 Si", "bonds_to_the_slab_Å": {"N5–Si(s)": [2.03], "Si10–Mo(s)": [2.47], "Si10–Si(s)": [2.83]}, "own_bonds_Å": {"C1–N5": 1.48, "N5–C6": 1.48, "N5–Si10": 1.91, "Si10–F11": 1.63, "Si10–F12": 1.63}, "bader_charge_e": -0.5, "bader_charges_e": {"C1": 0.29, "N5": -1.46, "C6": 0.28, "Si10": 2.0, "F11": -0.87, "F12": -0.87}, "work_function_eV": {"clean": 4.45, "with_it": 4.4}, "d_band_centre_of_the_bonded_atoms_when_clean_eV": -0.11, "largest_move_of_a_slab_atom_Å": 0.33, "wavenumbers_cm-1": "32 73 85 144 174 182 196 215 232 233 271 329 339 386 491 523 772 802 880 1007 1063 1099 1133 1201 1370 1399 1415 1425 1437 1444 2878 2894 2961 2971 2990 3018", "poses_and_their_eV_above_it_on_the_structures_mesh": [["N to 1 Si; Si to 1 Mo and 1 Si", 0.0], ["N to 1 Mo; Si to 1 Mo and 2 Si", 0.43], ["N to 1 Mo; Si to 1 Mo and 2 Si", 0.56]], "structure_Å": "C1 0.00 0.00 2.96; H2 -0.54 0.95 2.83; H3 1.00 0.06 2.49; H4 0.14 -0.18 4.04; N5 -0.78 -1.10 2.35; C6 -2.14 -1.11 2.95; H7 -2.71 -1.98 2.60; H8 -2.06 -1.16 4.05; H9 -2.67 -0.18 2.67; Si10 0.06 -2.81 2.31; F11 1.41 -2.48 3.14; F12 -0.83 -3.58 3.44; Si(s) -0.79 -0.98 0.33; Mo(s) 0.07 -3.48 -0.08"}, "run_times": ["a search for a fragment's poses with the learned potential PET-MAD (96 atoms): 810 s on 16 vCPUs (Intel Xeon).", "relaxations with a learned potential, and not DFT (96 atoms): 29 s on one shared H100.", "rev-vdW-DF2 relaxation of a slab, 6 runs (84 to 96 atoms): 23 to 350 s each on 16 vCPUs (AMD EPYC, Intel Xeon).", "rev-vdW-DF2 single point on a slab, with a search for lower electronic states, 3 runs (84 to 96 atoms): 23 to 313 s each on 16 vCPUs (AMD EPYC).", "r²SCAN+rVV10 single point on a slab, with a search for lower electronic states, 2 runs (84 to 96 atoms): 89 to 142 s each on 16 vCPUs (AMD EPYC).", "optB88-vdW single point on a slab, with a search for lower electronic states, 2 runs (84 to 96 atoms): 34 to 61 s each on 16 vCPUs (AMD EPYC).", "RPBE single point on a slab, with a search for lower electronic states, 2 runs (84 to 96 atoms): 37 to 57 s each on 16 vCPUs (AMD EPYC).", "rev-vdW-DF2 force constants of an adsorbate by finite differences in the DFT code, 2 runs (96 atoms): 544 to 804 s each on 16 vCPUs (AMD EPYC)."]}